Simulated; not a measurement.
{"series": "Responses to fields and strains: Wurtzites with 6 O on anion sites and 2 cation vacancies, in a cell of 48 formula units, stress-free", "what_changes": "the host", "about": "These values are gathered from the members' own records, and the series may have further members that aren't given here. A pair of members is compared in the methods that have both. The methods disagree on it if two put it in opposite orders, each by more than any stated margin, and it's otherwise too close to tell if one is within that margin. Signs are counted likewise. A percentage is null where the mean size is within the margin. Agreement between methods doesn't show that they're right.", "quantities": [{"quantity": "the wurtzite phase's static permittivity along c", "methods_and_checks": [{"for": ["AlN", "Al0.75Sc0.25N", "Al0.67Sc0.33N", "Al0.83Sc0.17N"], "about": "DFT, for one domain at 0 K, from structures that the learned potential PET-MAD proposed. Each functional has its own relaxations. Against measurements, the static permittivity of stress-free cells in r²SCAN+rVV10 had errors of −35 to +15% (9 values) in AlN and its alloys."}, {"for": ["GaN", "Ga0.75Sc0.25N"], "about": "DFT, for one domain at 0 K, from structures that the learned potential PET-MAD proposed. Each functional has its own relaxations. Against measurements, the static permittivity of stress-free cells in r²SCAN+rVV10 had errors of +0 to +1% (2 values) in GaN."}], "members": [{"member": "AlN", "r²SCAN+rVV10": 9.51, "r²SCAN": 9.6, "PBEsol": 10.56, "LDA": 10.22, "HSE06": 9.84}, {"member": "GaN", "r²SCAN+rVV10": 10.39, "r²SCAN": 10.47, "PBEsol": 11.1, "LDA": 10.64, "HSE06": 10.13}, {"member": "Al0.75Sc0.25N", "r²SCAN+rVV10": 11.62, "r²SCAN": 11.66, "PBEsol": 12.45, "LDA": 12.17, "HSE06": 11.48}, {"member": "Al0.67Sc0.33N", "r²SCAN+rVV10": 12.97, "r²SCAN": 12.95, "PBEsol": 13.87, "LDA": 13.65, "HSE06": 12.73}, {"member": "Al0.83Sc0.17N", "r²SCAN+rVV10": 12.53, "r²SCAN": 12.72, "PBEsol": 13.64, "LDA": 13.37, "HSE06": 12.7}, {"member": "Ga0.75Sc0.25N", "r²SCAN+rVV10": 12.29, "r²SCAN": 12.29, "PBEsol": 12.94, "LDA": 12.57, "HSE06": 11.79}], "agreement": {"margin": 0.05, "all methods": {"on_each_member's_sign": {"agree": 6, "disagree": 0}, "on_each_pair's_order": {"agree": 14, "disagree": 0, "too_close_to_tell": 1}}, "r²SCAN against r²SCAN+rVV10": {"on_each_member's_sign": {"agree": 6, "disagree": 0}, "on_each_pair's_order": {"agree": 15, "disagree": 0}, "mean_difference": 0.0633, "mean_absolute_difference_as_percent_of_the_mean_size": 0.6, "mean_absolute_difference_in_changes_between_members_as_percent_of_their_mean_size": 5.6}, "PBEsol against r²SCAN+rVV10": {"on_each_member's_sign": {"agree": 6, "disagree": 0}, "on_each_pair's_order": {"agree": 15, "disagree": 0}, "mean_difference": 0.875, "mean_absolute_difference_as_percent_of_the_mean_size": 7.6, "mean_absolute_difference_in_changes_between_members_as_percent_of_their_mean_size": 13.9}, "LDA against r²SCAN+rVV10": {"on_each_member's_sign": {"agree": 6, "disagree": 0}, "on_each_pair's_order": {"agree": 15, "disagree": 0}, "mean_difference": 0.552, "mean_absolute_difference_as_percent_of_the_mean_size": 4.8, "mean_absolute_difference_in_changes_between_members_as_percent_of_their_mean_size": 17.9}, "HSE06 against r²SCAN+rVV10": {"on_each_member's_sign": {"agree": 6, "disagree": 0}, "on_each_pair's_order": {"agree": 14, "disagree": 0, "too_close_to_tell": 1}, "mean_difference": -0.107, "mean_absolute_difference_as_percent_of_the_mean_size": 2.4, "mean_absolute_difference_in_changes_between_members_as_percent_of_their_mean_size": 22.7}}}, {"quantity": "the wurtzite phase's e33, in C/m²", "methods_and_checks": [{"for": ["AlN", "Al0.75Sc0.25N", "Al0.67Sc0.33N", "Al0.83Sc0.17N"], "about": "DFT, for one domain at 0 K, from structures that the learned potential PET-MAD proposed. Each functional has its own relaxations. Against measurements, the constants e of stress-free cells in r²SCAN+rVV10 had errors of −13 to +24% (14 values) in AlN and its alloys."}, {"for": ["GaN", "Ga0.75Sc0.25N"], "about": "DFT, for one domain at 0 K, from structures that the learned potential PET-MAD proposed. Each functional has its own relaxations. This quantity wasn't checked against measurements in GaN."}], "members": [{"member": "AlN", "r²SCAN+rVV10": 1.44, "r²SCAN": 1.4, "PBEsol": 1.52, "LDA": 1.58, "HSE06": 1.46}, {"member": "GaN", "r²SCAN+rVV10": 0.81, "r²SCAN": 0.75, "PBEsol": 0.77, "LDA": 0.83, "HSE06": 0.78}, {"member": "Al0.75Sc0.25N", "r²SCAN+rVV10": 2.01, "r²SCAN": 1.94, "PBEsol": 2.11, "LDA": 2.22, "HSE06": 2.0}, {"member": "Al0.67Sc0.33N", "r²SCAN+rVV10": 2.47, "r²SCAN": 2.37, "PBEsol": 2.58, "LDA": 2.72, "HSE06": 2.44}, {"member": "Al0.83Sc0.17N", "r²SCAN+rVV10": 2.22, "r²SCAN": 2.2, "PBEsol": 2.38, "LDA": 2.46, "HSE06": 2.3}, {"member": "Ga0.75Sc0.25N", "r²SCAN+rVV10": 1.51, "r²SCAN": 1.41, "PBEsol": 1.44, "LDA": 1.56, "HSE06": 1.39}], "agreement": {"margin": 0.015, "all methods": {"on_each_member's_sign": {"agree": 6, "disagree": 0}, "on_each_pair's_order": {"agree": 14, "disagree": 1}}, "r²SCAN against r²SCAN+rVV10": {"on_each_member's_sign": {"agree": 6, "disagree": 0}, "on_each_pair's_order": {"agree": 14, "disagree": 0, "too_close_to_tell": 1}, "mean_difference": -0.065, "mean_absolute_difference_as_percent_of_the_mean_size": 3.7, "mean_absolute_difference_in_changes_between_members_as_percent_of_their_mean_size": 5.3}, "PBEsol against r²SCAN+rVV10": {"on_each_member's_sign": {"agree": 6, "disagree": 0}, "on_each_pair's_order": {"agree": 14, "disagree": 1}, "mean_difference": 0.0567, "mean_absolute_difference_as_percent_of_the_mean_size": 5.4, "mean_absolute_difference_in_changes_between_members_as_percent_of_their_mean_size": 14.5}, "LDA against r²SCAN+rVV10": {"on_each_member's_sign": {"agree": 6, "disagree": 0}, "on_each_pair's_order": {"agree": 14, "disagree": 1}, "mean_difference": 0.152, "mean_absolute_difference_as_percent_of_the_mean_size": 8.7, "mean_absolute_difference_in_changes_between_members_as_percent_of_their_mean_size": 16.1}, "HSE06 against r²SCAN+rVV10": {"on_each_member's_sign": {"agree": 6, "disagree": 0}, "on_each_pair's_order": {"agree": 14, "disagree": 1}, "mean_difference": -0.015, "mean_absolute_difference_as_percent_of_the_mean_size": 2.8, "mean_absolute_difference_in_changes_between_members_as_percent_of_their_mean_size": 10.5}}}, {"quantity": "the wurtzite phase's d33 with its plane clamped, in pm/V", "methods_and_checks": [{"for": ["AlN", "Al0.75Sc0.25N", "Al0.67Sc0.33N", "Al0.83Sc0.17N"], "about": "DFT, for one domain at 0 K, from structures that the learned potential PET-MAD proposed. Each functional has its own relaxations. Against measurements, the constants d of stress-free cells in r²SCAN+rVV10 had errors of −22 to +28% (9 values) in AlN and its alloys."}, {"for": ["GaN", "Ga0.75Sc0.25N"], "about": "DFT, for one domain at 0 K, from structures that the learned potential PET-MAD proposed. Each functional has its own relaxations. This quantity wasn't checked against measurements in GaN."}], "members": [{"member": "AlN", "r²SCAN+rVV10": 4.13, "r²SCAN": 4.01, "PBEsol": 4.75, "LDA": 4.72, "HSE06": 4.23}, {"member": "GaN", "r²SCAN+rVV10": 2.23, "r²SCAN": 2.08, "PBEsol": 2.23, "LDA": 2.25, "HSE06": 2.15}, {"member": "Al0.75Sc0.25N", "r²SCAN+rVV10": 8.48, "r²SCAN": 8.11, "PBEsol": 9.88, "LDA": 10.08, "HSE06": 8.48}, {"member": "Al0.67Sc0.33N", "r²SCAN+rVV10": 13.15, "r²SCAN": 12.37, "PBEsol": 15.46, "LDA": 16.16, "HSE06": 12.93}, {"member": "Al0.83Sc0.17N", "r²SCAN+rVV10": 8.86, "r²SCAN": 8.78, "PBEsol": 10.61, "LDA": 10.6, "HSE06": 9.32}, {"member": "Ga0.75Sc0.25N", "r²SCAN+rVV10": 6.32, "r²SCAN": 5.83, "PBEsol": 6.32, "LDA": 6.54, "HSE06": 5.66}], "agreement": {"margin": 0.05, "all methods": {"on_each_member's_sign": {"agree": 6, "disagree": 0}, "on_each_pair's_order": {"agree": 15, "disagree": 0}}, "r²SCAN against r²SCAN+rVV10": {"on_each_member's_sign": {"agree": 6, "disagree": 0}, "on_each_pair's_order": {"agree": 15, "disagree": 0}, "mean_difference": -0.332, "mean_absolute_difference_as_percent_of_the_mean_size": 4.6, "mean_absolute_difference_in_changes_between_members_as_percent_of_their_mean_size": 6.8}, "PBEsol against r²SCAN+rVV10": {"on_each_member's_sign": {"agree": 6, "disagree": 0}, "on_each_pair's_order": {"agree": 15, "disagree": 0}, "mean_difference": 1.01, "mean_absolute_difference_as_percent_of_the_mean_size": 14.1, "mean_absolute_difference_in_changes_between_members_as_percent_of_their_mean_size": 24.8}, "LDA against r²SCAN+rVV10": {"on_each_member's_sign": {"agree": 6, "disagree": 0}, "on_each_pair's_order": {"agree": 15, "disagree": 0}, "mean_difference": 1.2, "mean_absolute_difference_as_percent_of_the_mean_size": 16.6, "mean_absolute_difference_in_changes_between_members_as_percent_of_their_mean_size": 28.9}, "HSE06 against r²SCAN+rVV10": {"on_each_member's_sign": {"agree": 6, "disagree": 0}, "on_each_pair's_order": {"agree": 15, "disagree": 0}, "mean_difference": -0.0667, "mean_absolute_difference_as_percent_of_the_mean_size": 3.5, "mean_absolute_difference_in_changes_between_members_as_percent_of_their_mean_size": 9.4}}}, {"quantity": "the wurtzite phase's thickness coupling kt², in %", "methods_and_checks": [{"for": ["AlN", "Al0.75Sc0.25N", "Al0.67Sc0.33N", "Al0.83Sc0.17N"], "about": "DFT, for one domain at 0 K, from structures that the learned potential PET-MAD proposed. Each functional has its own relaxations. Against measurements, the coupling of stress-free cells in r²SCAN+rVV10 had errors of −4 to +94% (7 values) in AlN and its alloys."}, {"for": ["GaN", "Ga0.75Sc0.25N"], "about": "DFT, for one domain at 0 K, from structures that the learned potential PET-MAD proposed. Each functional has its own relaxations. This quantity wasn't checked against measurements in GaN."}], "members": [{"member": "AlN", "r²SCAN+rVV10": 6.6, "r²SCAN": 6.2, "PBEsol": 7.2, "LDA": 7.6, "HSE06": 6.6}, {"member": "GaN", "r²SCAN+rVV10": 1.9, "r²SCAN": 1.7, "PBEsol": 1.7, "LDA": 1.9, "HSE06": 1.8}, {"member": "Al0.75Sc0.25N", "r²SCAN+rVV10": 14.2, "r²SCAN": 13.2, "PBEsol": 15.9, "LDA": 17.2, "HSE06": 14.3}, {"member": "Al0.67Sc0.33N", "r²SCAN+rVV10": 22.0, "r²SCAN": 20.3, "PBEsol": 24.5, "LDA": 26.7, "HSE06": 21.9}, {"member": "Al0.83Sc0.17N", "r²SCAN+rVV10": 15.1, "r²SCAN": 14.6, "PBEsol": 17.3, "LDA": 18.0, "HSE06": 16.0}, {"member": "Ga0.75Sc0.25N", "r²SCAN+rVV10": 8.1, "r²SCAN": 7.0, "PBEsol": 7.4, "LDA": 8.4, "HSE06": 7.0}], "agreement": {"margin": 0.15, "all methods": {"on_each_member's_sign": {"agree": 6, "disagree": 0}, "on_each_pair's_order": {"agree": 15, "disagree": 0}}, "r²SCAN against r²SCAN+rVV10": {"on_each_member's_sign": {"agree": 6, "disagree": 0}, "on_each_pair's_order": {"agree": 15, "disagree": 0}, "mean_difference": -0.817, "mean_absolute_difference_as_percent_of_the_mean_size": 7.2, "mean_absolute_difference_in_changes_between_members_as_percent_of_their_mean_size": 7.6}, "PBEsol against r²SCAN+rVV10": {"on_each_member's_sign": {"agree": 6, "disagree": 0}, "on_each_pair's_order": {"agree": 15, "disagree": 0}, "mean_difference": 1.02, "mean_absolute_difference_as_percent_of_the_mean_size": 11.6, "mean_absolute_difference_in_changes_between_members_as_percent_of_their_mean_size": 18.4}, "LDA against r²SCAN+rVV10": {"on_each_member's_sign": {"agree": 6, "disagree": 0}, "on_each_pair's_order": {"agree": 15, "disagree": 0}, "mean_difference": 1.98, "mean_absolute_difference_as_percent_of_the_mean_size": 17.5, "mean_absolute_difference_in_changes_between_members_as_percent_of_their_mean_size": 25.4}, "HSE06 against r²SCAN+rVV10": {"on_each_member's_sign": {"agree": 6, "disagree": 0}, "on_each_pair's_order": {"agree": 15, "disagree": 0}, "mean_difference": -0.05, "mean_absolute_difference_as_percent_of_the_mean_size": 3.4, "mean_absolute_difference_in_changes_between_members_as_percent_of_their_mean_size": 8.1}}}, {"quantity": "the wurtzite phase's C33, in GPa", "methods_and_checks": [{"for": ["AlN", "Al0.75Sc0.25N", "Al0.67Sc0.33N", "Al0.83Sc0.17N"], "about": "DFT, for one domain at 0 K, from structures that the learned potential PET-MAD proposed. Each functional has its own relaxations. Against measurements, the stiffness of stress-free cells in r²SCAN+rVV10 had errors of −16 to +14% (19 values) in AlN and its alloys."}, {"for": ["GaN", "Ga0.75Sc0.25N"], "about": "DFT, for one domain at 0 K, from structures that the learned potential PET-MAD proposed. Each functional has its own relaxations. Against measurements, the stiffness of stress-free cells in r²SCAN+rVV10 had errors of −2 to +5% (5 values) in GaN."}], "members": [{"member": "AlN", "r²SCAN+rVV10": 350.0, "r²SCAN": 349.0, "PBEsol": 320.0, "LDA": 334.0, "HSE06": 345.0}, {"member": "GaN", "r²SCAN+rVV10": 364.0, "r²SCAN": 361.0, "PBEsol": 343.0, "LDA": 367.0, "HSE06": 362.0}, {"member": "Al0.75Sc0.25N", "r²SCAN+rVV10": 237.0, "r²SCAN": 239.0, "PBEsol": 214.0, "LDA": 220.0, "HSE06": 236.0}, {"member": "Al0.67Sc0.33N", "r²SCAN+rVV10": 187.0, "r²SCAN": 191.0, "PBEsol": 167.0, "LDA": 168.0, "HSE06": 189.0}, {"member": "Al0.83Sc0.17N", "r²SCAN+rVV10": 250.0, "r²SCAN": 251.0, "PBEsol": 224.0, "LDA": 232.0, "HSE06": 246.0}, {"member": "Ga0.75Sc0.25N", "r²SCAN+rVV10": 239.0, "r²SCAN": 241.0, "PBEsol": 228.0, "LDA": 238.0, "HSE06": 245.0}], "agreement": {"margin": 1.5, "all methods": {"on_each_member's_sign": {"agree": 6, "disagree": 0}, "on_each_pair's_order": {"agree": 14, "disagree": 1}}, "r²SCAN against r²SCAN+rVV10": {"on_each_member's_sign": {"agree": 6, "disagree": 0}, "on_each_pair's_order": {"agree": 15, "disagree": 0}, "mean_difference": 0.833, "mean_absolute_difference_as_percent_of_the_mean_size": 0.8, "mean_absolute_difference_in_changes_between_members_as_percent_of_their_mean_size": 3.6}, "PBEsol against r²SCAN+rVV10": {"on_each_member's_sign": {"agree": 6, "disagree": 0}, "on_each_pair's_order": {"agree": 14, "disagree": 1}, "mean_difference": -21.8, "mean_absolute_difference_as_percent_of_the_mean_size": 8.1, "mean_absolute_difference_in_changes_between_members_as_percent_of_their_mean_size": 9.3}, "LDA against r²SCAN+rVV10": {"on_each_member's_sign": {"agree": 6, "disagree": 0}, "on_each_pair's_order": {"agree": 14, "disagree": 1}, "mean_difference": -11.3, "mean_absolute_difference_as_percent_of_the_mean_size": 4.5, "mean_absolute_difference_in_changes_between_members_as_percent_of_their_mean_size": 13.1}, "HSE06 against r²SCAN+rVV10": {"on_each_member's_sign": {"agree": 6, "disagree": 0}, "on_each_pair's_order": {"agree": 14, "disagree": 0, "too_close_to_tell": 1}, "mean_difference": -0.667, "mean_absolute_difference_as_percent_of_the_mean_size": 1.2, "mean_absolute_difference_in_changes_between_members_as_percent_of_their_mean_size": 6.0}}}]}